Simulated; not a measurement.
{"formula": "FeCo6", "space_group": "R-3", "property": "orbital make-up of the electronic states", "method": {"name": "r²SCAN, with Löwdin's projections of the states", "program": "our DFT code", "known_error": "In our tests on 61 crystals, our DFT code and VASP agreed within 0.05 eV on a centre and 1 point on a share nine times in ten, but another choice of orbitals often changes a share by 10 to 60% of itself, and typically moves a centre by 0.1 eV, or by 0.3 for an early metal's d and 0.7 for a metal's p."}, "notes": ["Our DFT code projects the states on free atoms' orbitals, made orthogonal by Löwdin's method, and our own script averages over energy, so counts and shares are approximate.", "A shell's centre is the mean energy of the middle 80% of its filled states, over all its element's atoms, and its marks are the means around their 10% and 90% points. Its count includes its share of the bonds, so a formally empty shell has one too.", "Energies are from the Fermi level, and states are counted down to −12 eV. A shell may have gaps between its marks, so its centre is a mean and needn't be a level. Weight in a distant band can pull a mark far out, and the centre too.", "Densities of states are of both spins, and are converged to about 5%, except beside narrow peaks and in dips. Those at the Fermi level are averaged over about 0.1 eV, so beside a steep edge they take in its tail.", "The rest of the states lies in shells that aren't named, such as most elements' outer s, or in no orbital, as between the atoms. Most metals' empty p shells aren't projected on, so their neighbours' counts and shares take in part of that weight.", "The remaining notes are on the crystal's structure and ground state.", "r²SCAN puts the magnetic metals Cr, Fe and Co too low in energy beside many of their compounds, so one that has been made can seem unstable, most of all where that element is among its competing phases.", "r²SCAN can give a metal moments that are too large, or that the real one lacks, and can choose the wrong order."], "values": {"filled_shells": {"Fe 3d": {"electrons_per_atom": 6.7, "centre_eV": -3.15, "lower_mark_eV": -5.3, "upper_mark_eV": -1.4}, "Co 3d": {"electrons_per_atom": 7.7, "centre_eV": -3.25, "lower_mark_eV": -5.3, "upper_mark_eV": -1.4}}, "states_at_the_fermi_level_per_eV_per_atom": 0.86, "mean_states_per_eV_per_atom_in_ranges_from_the_fermi_level": {"−1.5 to 0 eV": 0.53, "−0.3 to 0 eV": 0.79, "0 to 0.3 eV": 0.93, "0 to 1.5 eV": 1.24}, "shares_at_the_fermi_level_percent": {"Co 3d": 81, "Fe 3d": 7, "the rest": 11}, "states_at_the_fermi_level_per_eV_per_atom_of_its_element": {"Fe 3d": 0.43, "Co 3d": 0.82}}, "structure": {"cell": {"a": 10.512, "c": 2.435}, "sites": [["Fe", "3a", 0, 0, 0], ["Co", "18f", 0.0485, 0.2385, 0.6686]], "relaxed_in": "r²SCAN", "starting_structure": "a calculated one from the Alexandria database"}, "ground_state": {"method": "r²SCAN", "program": "our DFT code", "energy_above_hull_meV_per_atom": 17, "magnetic_order": "ferromagnetic"}, "notes_on_the_results": {"notes": ["Within 1.5 eV of the Fermi level the density of states, per eV and atom and averaged over about 0.1 eV, is highest (1.66) at +1.15 eV. It stays above half of that from −0.08 to +1.43 eV. Within 1.5 eV of the Fermi level it is lowest (0.32) at −0.80 eV."]}, "run_times": {"this_property": ["Our DFT code, r²SCAN single point with density of states (7 atoms, 15×15×15 k-mesh, 28×28×28 k-mesh for the density of states, spin-polarised): 3.7 min on 16 vCPUs (AMD EPYC)."]}}